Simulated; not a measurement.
{"formula": "Ba2(BO3)Br", "space_group": "P-3m1", "property": "point defect", "of": {"defect": "Se on Br's site"}, "method": {"name": "HSE06 supercell at one k-point, with the atoms held where r²SCAN left them after a search in PBEsol, and corrected for its size", "program": "VASP 6.6.1, with our DFT code for the band gap and the permittivities, and pydefect 0.10.1 for the correction", "known_error": "Only two deep acceptors' levels were checked, which were 0.06 and 0.13 eV deeper than measured; it binds localised holes less deeply than our study in r²SCAN, by up to 2 eV in the widest gaps."}, "notes": ["Charges from +1 to −1 were calculated, in a supercell of 56 atoms whose images lie 11.1 Å apart. There, at one mean-value k-point, away from Γ, VASP relaxed eight defect structures with PBEsol, and then, with r²SCAN, the best at each charge that the defect held. A relaxation stops, often at its first step in the second functional, once it is predicted to gain under 4 meV more in the first or 8 meV in the second, and that gain is counted. One that runs out of steps may have up to 50 meV left. The size correction (after Kumagai and Oba) uses a static permittivity of 7.5 to 9.5 by axis.", "Only the nearest neighbours are listed, so longer bonds may be left out.", "The remaining notes are on the crystal's structure and ground state.", "The gap in r²SCAN is typically 20 to 30% too narrow, by our tests."], "caution": "Some of these results are doubtful; see the notes after them.", "structure": {"cell": {"a": 5.527, "c": 11.089}, "sites": [["Ba", "2d", "1/3", "2/3", 0.0733], ["Ba", "2d", "1/3", "2/3", 0.7019], ["B", "2c", 0, 0, 0.1322], ["O", "6i", 0.1449, 0.8551, 0.8681], ["Br", "2d", "1/3", "2/3", 0.3874]], "relaxed_in": "r²SCAN", "starting_structure": "a calculated one from the Open Quantum Materials Database"}, "values": {"host_band_gap_eV": 4.89, "stable_charges": [0, -1], "further_charges_may_be_stable": true, "transition_levels": [{"charges": "0/-1", "above_valence_band_eV": 1.11, "below_conduction_band_eV": 3.77}]}, "ground_state": {"method": "r²SCAN", "program": "our DFT code", "energy_above_hull_meV_per_atom": 0, "magnetic_order": "none"}, "notes_on_the_results": {"notes": ["VASP then ran HSE06 on two of the defect's structures and on the perfect cell, with the atoms held. Those are the states that were stable in r²SCAN or might become so, and the hybrid hasn't tested any other charge. The valence-band top is the perfect cell's highest level, moved by r²SCAN's step from its k-point to the true top, and the gap of 4.9 eV is HSE06's by our DFT code.", "As the Fermi level rises through the gap, the defect's charge goes from 0 to −1. (0/−1) lies 1.11 eV above the valence-band top and 3.77 eV below the conduction-band bottom. No positive state was found to be stable in the gap (but no starting structure put a second hole into the first one's distortion).", "Counting from the valence-band top, the study from r²SCAN's energies, in the same gap, has (0/−1) at 1.39 eV. That study's energy at a charge of 0 isn't plain r²SCAN's, whose self-interaction tends to spread a carrier. The trapped hole's energy is taken from its orbital, as calculated in the same structure without that carrier.", "At a charge of −1, it has 5 Ba at 3.22 to 3.43 Å, 6 O at 4.00 Å and 3 Br at 4.12 Å, where Br had 5 Ba at 3.34 to 3.49 Å, 6 O at 3.96 Å and 3 Br at 4.05 Å. At a charge of 0, with one unpaired electron and 87% of the atoms' spin on one Se, it has 5 Ba at 3.35 to 3.53 Å, 3 Br at 3.96 to 4.06 Å and 6 O at 3.98 to 4.02 Å, where Br had 5 Ba at 3.34 to 3.49 Å, 6 O at 3.96 Å and 3 Br at 4.05 Å.", "With self-interaction taken out, the study in r²SCAN traps a hole 1.39 eV from the valence-band top, at a charge of 0. Methods can differ by half an eV or more on such a carrier, even on one structure.", "HSE06 often makes so wide a gap too narrow, by a few tenths of an eV or, in the widest, by over 2 eV, so levels may lie further from one edge or both than is given, and one just inside the true gap may be missed."]}, "run_times": {"this_property": ["Our DFT code, r²SCAN single point (14 atoms, 36 k-points): 6 s on 4 vCPUs (Intel Xeon).", "Our DFT code, HSE06 single point with band energies (14 atoms, 36 k-points, bands at 1 k-point): 27 s on 16 vCPUs (Intel Xeon).", "Our DFT code, r²SCAN single point with band energies (14 atoms, 81 k-points, bands at 4 k-points): 6 s on 4 vCPUs (Intel Xeon).", "Our DFT code, r²SCAN DFPT Γ-point phonons, permittivity and Born charges with their ground state (14 atoms, 36 k-points, further k-points of its own for the field's response): 22 s on 16 vCPUs (AMD EPYC).", "pydefect, finite-size charge corrections, 15 runs: 2 to 5 s each on 4 vCPUs, summing to 47 s.", "Its runs, timed or not, include those on the perfect crystal, and the semilocal search for the defect's structures."]}}